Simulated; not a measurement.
{"formula": "BaYMnTe4", "space_group": "P2_1/m", "property": "magnetic ground state among collinear orders", "method": {"name": "r²SCAN+rVV10", "program": "dft", "known_error": "On insulators without a U in our tests, it told rightly whether a magnet has a net moment or is an antiferromagnet in 124 of 135, missed measured ordered moments by 0.4 μB on average, and gave an order to 9 of 22 that really have none. Its competing phases and elements may have used any of our builds. Put on one zero, their energies agreed within 0.13 meV per atom in nine of ten, but about one magnetic run in fifty ended in another state."}, "notes": ["The moments are spins alone, and a site's is that within a sphere whose radius is about 0.4 of its atom's shortest bond.", "A label such as Te3 counts that element's sites, in the structure's order.", "The ground state leaves out spin–orbit coupling, which may narrow or close its gap.", "Without a U, the gap in r²SCAN+rVV10 of a compound with moments on an open d shell can be several times too narrow."], "caution": "Some of these results are doubtful; see the notes after them.", "structure": {"cell": {"a": 7.649, "b": 6.552, "c": 9.522, "beta": 107.76}, "sites": [["Ba", "2e", 0.242, 0.25, 0.0576], ["Y", "2e", 0.2659, 0.25, 0.5637], ["Mn", "2e", 0.7415, 0.25, 0.6786], ["Te", "2e", 0.5589, 0.25, 0.3978], ["Te", "2e", 0.5676, 0.25, 0.8762], ["Te", "4f", 0.0222, 0.5092, 0.7192]], "relaxed_in": "r²SCAN+rVV10", "starting_structure": "a calculated one from the Alexandria database"}, "values": {"magnetic_order": "antiferromagnetic", "kind_of_order_is_decided_in_this_method": true, "net_moment_μB_per_formula_unit": 0.0, "site_moments_μB": {"Mn": [4.12, -4.12], "Te3": [0.04, -0.04]}, "list_of_orders_from_another_structure_or_filling": [{"order": "the ground state's order (spins opposed in half of the Mn–Mn pairs at 5.29 Å, half at 6.84 Å and half at 7.02 Å)", "energy_meV_per_magnetic_atom": -61}, {"order": "spins opposed in all of the Mn–Mn pairs at 5.29 Å, none at 6.84 Å and all at 7.02 Å", "energy_meV_per_magnetic_atom": -38}, {"order": "spins opposed in all of the Mn–Mn pairs at 5.29 Å, none at 6.84 Å and none at 7.02 Å", "energy_meV_per_magnetic_atom": -37}, {"order": "spins opposed in all of the Mn–Mn pairs at 5.29 Å, all at 6.84 Å and all at 7.02 Å", "energy_meV_per_magnetic_atom": -33}, {"order": "parallel spins", "energy_meV_per_magnetic_atom": 0}]}, "ground_state": {"method": "r²SCAN+rVV10", "program": "dft", "energy_above_hull_meV_per_atom": 75}, "notes_on_the_results": {"notes": ["By their coarse meshes of k-points, the list's energies can be several meV off.", "The runs in the list of orders had another structure, spin state or filling of the orbitals than the ground state, so their energies don't measure the coupling of its spins.", "Spins are opposed in half of the Mn–Mn pairs at 5.32 Å and in all at 6.55 Å. The spins form alternating (110) layers, 4.9 Å apart.", "This is the lowest state found from nine collinear starts. The list's distances and energies, per Mn, are from rougher runs with fewer k-points, on the structure to which parallel spins first relaxed. With the two compared states relaxed and with the full k-points, this state lies 68 meV per Mn below parallel spins. The list leaves out further states, from −31 up. In the list, the states at −38, −37, −33 and 0 are metals.", "Parallel spins gain 24 meV per Mn by a distortion that changes the crystal's symmetry, to which an opposed order led, and the comparison allows for that.", "In its magnetic order, a distortion strains the crystal by up to 1.0% and shifts atoms by up to 0.10 Å, which is averaged out in the structure that is given.", "Its bands and formation energy have no values with spin–orbit coupling, since the further runs for that didn't find the crystal's gap again, even without the coupling.", "The sizes of their spin moments in μB with the coupling, and in brackets without it, are: Mn 4.11 (4.11)."]}}